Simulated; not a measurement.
{"property": "core-level binding energies and their shifts (XPS)", "surface": "bare Cu(111)", "species": "SiH3(NMe2) ((dimethylamino)silane), adsorbed whole. Its Si is bonded to 2 Cu of the surface; 2 of its H are each bonded to 1 Cu of the surface; its N is bonded to 1 Cu of the surface.", "structure_from": "r²SCAN+rVV10 in our DFT code relaxed it, after a search with a learned potential. It's the lowest structure found in which the adsorbate stays whole, and its reactions, which may lead lower, weren't searched for. In that functional it lies at -1.26 eV from the clean slab and the free adsorbate.", "series": ["Core levels after adsorption of the dimethylaminosilanes on bare Cu(111), changing the number of amino groups", "Core levels after adsorption of the monoaminosilanes on bare Cu(111), changing the amino group", "Core levels after adsorption of SiH3(NMe2) on the close-packed faces of bare metals, changing the metal", "Core levels after adsorption of SiH3(NMe2) on bare Cu, changing the face", "Core levels after adsorption of SiH3(NMe2) on the metals, nitrides and oxides that meet in selective deposition, changing the surface"], "slab": "The slab was cut from the bulk crystal, with 4 atomic layers. The lowest 2 are held at the bulk's places. Here its cell has 64 Cu, Si, 9 H, 2 C and N in all, on 0.88 nm², which makes 1.14 of the added species per nm².", "definition": "A binding energy is the energy that takes one electron out of that atom's core shell, with the other electrons relaxed and the nuclei held, as in the main line of an X-ray photoelectron spectrum (XPS). It counts from the Fermi level. For a shift from a gas, the clean face's work function is added. A shift is this line less the other, so that a positive one is a higher binding energy. Its initial-state part is the change in the depth of the shell's Kohn–Sham level without a hole, and its final-state part is the rest, which is negative where the hole is better screened. Satellites, multiplets and vibrations are left out.", "method": "Plane-wave PAW DFT in VASP 6.6.1, in r²SCAN, RPBE and PBEsol, all on that one structure, with a cutoff of 450 eV, real-space projectors, Gaussian smearing of 0.15 eV, a shifted 4×4 mesh, and the Coulomb kernel cut off across the vacuum. The PAW files are Cu, Si_GW, H, C and N_GW. Each energy is the difference of two self-consistent total energies, with and without the hole (ΔSCF). The hole is spherical and has no spin, and the rest of the core is frozen. The runs have no spin. The electron goes to the Fermi level. Our own classical correction, for a charge and its mirror image with the calculated dipole, takes out the repulsion of the hole's periodic images. Charges are Bader's, from critic2, and count the hole's own. They're only a rough guide to a shift, since a hole makes its atom's basin swell, and the border between two atoms of one element moves easily. So a species' gain of Bader electrons overstates what the hole draws from the slab, most of all where its atom is bonded to the surface. A bond here is a distance within about 0.4 Å of the sum of two covalent radii.", "scale": "The calculation gives only differences, so each functional is made to match one measured line of each element, which no shift depends on: Si 2p3/2 at 107.1 eV in SiH4 gas (our estimate from the 107.3 eV that Ozaki et al., 2016 give for Si 2p, which we take for the doublet's centre); N 1s at 405.52 eV in NH3 gas (as given by Jana and Herbert, 2023); C 1s at 290.84 eV in CH4 gas (as given by Wang and Chong, 2025); Cu 2p3/2 at 932.7 eV from the Fermi level in copper (as given by the X-Ray Data Booklet).", "known_errors": "Our lab check was on faces of metals, clean and with atoms or small molecules. r²SCAN missed 19 measured shifts of the substrate's own top atoms by 0.07 eV on average, or 20% of their mean size (RPBE by 0.06 eV and PBEsol by 0.06 eV), and by 0.1 at most, and had the right sign in 15 of the 15 of 0.2 eV or more. It missed 34 binding energies by 0.20 eV on average, or 0.05% (RPBE by 0.26 eV and PBEsol by 0.27 eV), and by 0.7 at most. In a change of those from one species or surface to another it missed by 0.29 eV, or 23% of the changes' mean size. That met our own marks. It had no case like this one, with such a species on this sort of substrate, so these values' errors may be larger. On the molecules by which we chose the PAW files, r²SCAN's shifts differed on average from those of all-electron PySCF, whose whole core relaxes, by 0.18 eV for Si (7%; 6 molecules; 0.11 eV in the final-state part alone), 0.04 eV for N (1%; 8 molecules; 0.02 eV in the final-state part alone), 0.05 eV for C (1%; 10 molecules; 0.03 eV in the final-state part alone) and 0.09 eV for Cu (16%; 3 molecules; 0.10 eV in the final-state part alone). In tests on Al, Cu or Ru, a line moved by 0.02 eV on average and 0.07 at most with the holes twice as far apart, at the same coverage (6 holes, in PBEsol); by 0.01 eV on average and 0.02 at most with a finer k-mesh (6 holes, in PBEsol); by 0.04 eV on average and 0.14 at most with a cutoff of 600 eV and exact projectors (6 holes, in r²SCAN). At the top of a tall species the holes' distance moved one by 0.11 eV. No thicker slab of a metal was tested. No shift of a surface species from a free molecule was checked against measurements, and such a one also has the error of the face's vacuum level. The lines are for this coverage, and include the field of the species in the other cells. In three PBEsol tests outside metals, a quarter of the coverage moved a line by 0.14 to 0.37 eV, or 14 to 27% of the species' change to the vacuum level. A line also depends on its structure: bonds 0.02 Å shorter moved one molecule's Hf 4f by 0.22 eV.", "substrate": {"about": "Its own lines are of a hole in a supercell of 64 atoms of the bulk crystal, at the slab's calculated lattice. The scales' crystals have lattices of their own, so even a pure metal's line can differ a little from the one that sets its scale.", "binding_energy_eV": {"Cu 2p3/2": {"r²SCAN": 932.8, "RPBE": 932.81, "PBEsol": 932.81}}, "clean_face's_work_function_eV": {"r²SCAN": 4.85, "RPBE": 4.61, "PBEsol": 4.92}, "work_function_with_the_species_in_r²SCAN_eV": 3.84}, "lines": [{"line": "Si 2p3/2", "atom": "Si1", "which_is": "Si in SiH3(NMe2), bonded to 3 H and N, and to 2 Cu of the surface", "atoms_like_it_with_itself": 1, "bond_lengths_ang": {"H": [1.49, 1.67, 1.67], "N": [1.79], "surface Cu": [2.32, 2.32]}, "height_over_the_clean_face's_outermost_heavy_atom_ang": 2.0, "binding_energy_eV": {"r²SCAN": 100.59, "RPBE": 100.59, "PBEsol": 100.58}, "shifts": [{"from": "free SiH3(NMe2)'s Si bonded to 3 H and N", "eV": {"r²SCAN": -1.27, "RPBE": -1.45, "PBEsol": -1.18}, "initial-state_part_in_r²SCAN_eV": 1.99, "final-state_part_in_r²SCAN_eV": -3.26}], "in_r²SCAN": {"bader_charge_without_and_with_the_hole_e": [2.27, 1.23], "species'_gain_of_bader_electrons_with_the_hole": 1.02, "correction_for_the_hole's_images_already_included_eV": -0.01}}, {"line": "N 1s", "atom": "N2", "which_is": "N in SiH3(NMe2), bonded to 2 C and Si, and to Cu of the surface", "atoms_like_it_with_itself": 1, "bond_lengths_ang": {"C": [1.47, 1.47], "Si": [1.79], "surface Cu": [2.18]}, "height_over_the_clean_face's_outermost_heavy_atom_ang": 2.3, "binding_energy_eV": {"r²SCAN": 398.94, "RPBE": 398.98, "PBEsol": 399.07}, "shifts": [{"from": "free SiH3(NMe2)'s N bonded to 2 C and Si", "eV": {"r²SCAN": -0.55, "RPBE": -0.72, "PBEsol": -0.52}, "initial-state_part_in_r²SCAN_eV": 2.16, "final-state_part_in_r²SCAN_eV": -2.71}], "in_r²SCAN": {"bader_charge_without_and_with_the_hole_e": [-1.49, -1.32], "species'_gain_of_bader_electrons_with_the_hole": 0.61, "correction_for_the_hole's_images_already_included_eV": -0.05}}, {"line": "C 1s", "atom": "C3", "which_is": "C in SiH3(NMe2), bonded to 3 H and N", "atoms_like_it_with_itself": 2, "bond_lengths_ang": {"H": [1.09, 1.09, 1.1], "N": [1.47]}, "height_over_the_clean_face's_outermost_heavy_atom_ang": 3.0, "binding_energy_eV": {"r²SCAN": 285.7, "RPBE": 285.69, "PBEsol": 285.6}, "shifts": [{"from": "free SiH3(NMe2)'s C bonded to 3 H and N", "eV": {"r²SCAN": -0.99, "RPBE": -1.18, "PBEsol": -1.01}, "initial-state_part_in_r²SCAN_eV": 1.24, "final-state_part_in_r²SCAN_eV": -2.23}], "in_r²SCAN": {"bader_charge_without_and_with_the_hole_e": [0.31, -0.79], "species'_gain_of_bader_electrons_with_the_hole": 0.52, "correction_for_the_hole's_images_already_included_eV": -0.08}}, {"line": "Cu 2p3/2", "atom": "Cu4", "which_is": "surface Cu bonded to H and 9 Cu, and to Si of the species", "atoms_like_it_with_itself": 2, "bond_lengths_ang": {"H": [1.63], "Cu": "2.50 to 2.62", "species Si": [2.32]}, "height_over_the_clean_face's_outermost_heavy_atom_ang": 0.0, "binding_energy_eV": {"r²SCAN": 933.37, "RPBE": 933.37, "PBEsol": 933.39}, "shifts": [{"from": "the substrate's own line", "eV": {"r²SCAN": 0.57, "RPBE": 0.56, "PBEsol": 0.58}, "initial-state_part_in_r²SCAN_eV": 0.77, "final-state_part_in_r²SCAN_eV": -0.2}], "in_r²SCAN": {"bader_charge_without_and_with_the_hole_e": [-0.02, 0.49], "correction_for_the_hole's_images_already_included_eV": 0.0}}, {"line": "Cu 2p3/2", "atom": "Cu5", "which_is": "surface Cu bonded to 9 Cu, and to N of the species", "atoms_like_it_with_itself": 1, "bond_lengths_ang": {"Cu": "2.49 to 2.62", "species N": [2.18]}, "height_over_the_clean_face's_outermost_heavy_atom_ang": 0.1, "binding_energy_eV": {"r²SCAN": 932.61, "RPBE": 932.62, "PBEsol": 932.62}, "shifts": [{"from": "the substrate's own line", "eV": {"r²SCAN": -0.19, "RPBE": -0.19, "PBEsol": -0.19}, "initial-state_part_in_r²SCAN_eV": -0.2, "final-state_part_in_r²SCAN_eV": 0.01}], "in_r²SCAN": {"bader_charge_without_and_with_the_hole_e": [0.14, 0.64], "correction_for_the_hole's_images_already_included_eV": 0.0}}], "agreement_of_the_functionals": {"shifts_whose_sign_they_agree_on": 5, "shifts_whose_sign_they_disagree_on": 0, "their_mean_span": "0.14 eV, or 19% of the shifts' mean size"}, "clean_face's_top_atoms'_binding_energies_in_r²SCAN_eV": ["Cu bonded to 9 Cu, 0.0 Å deep: 932.48", "Cu bonded to 12 Cu, 2.0 Å deep: 932.77"], "structure": {"about": "In Å, with z along the outward normal. The atoms with lines are numbered, and the rest of the species and the slab's nearest atoms follow.", "cell_ang": [[10.07, 0.0, 0.0], [-5.035, 8.721, 0.0], [0.0, 0.0, 21.0]], "atoms": ["Si1 0.00 0.00 0.00", "N2 -1.52 0.88 0.35", "C3 -1.39 2.19 1.01", "Cu4 0.86 1.00 -1.91", "Cu5 -1.76 1.02 -1.82", "H 0.91 1.36 -0.32", "H -0.72 -1.47 -0.32", "H 0.73 -0.42 1.23", "C -2.59 0.11 1.01", "H -3.53 0.65 0.92", "H -2.36 -0.03 2.08", "H -2.71 -0.87 0.54", "H -2.33 2.73 0.92", "H -1.15 2.06 2.08", "H -0.60 2.78 0.54", "Cu -0.44 -1.25 -1.91", "Cu -2.97 3.18 -1.98", "Cu -4.24 0.98 -1.98", "Cu 2.08 3.18 -1.97", "Cu -0.44 1.69 -3.95", "Cu 2.08 1.70 -3.99", "Cu 3.37 0.98 -1.98", "Cu 0.82 -0.47 -3.96", "Cu -2.93 1.69 -3.97", "Cu 2.10 -1.21 -1.97", "Cu -0.45 3.21 -2.00", "Cu -3.01 -1.22 -2.00", "Cu -1.68 -0.46 -3.95", "Cu 3.32 5.33 -1.97", "Cu -4.20 5.31 -1.98", "Cu 0.83 3.88 -4.00", "Cu 3.34 -0.47 -4.00"]}, "run_times": ["the ground state of a slab in VASP, in PBEsol and then RPBE and then r²SCAN (77 atoms): 2,635 s on 16 vCPUs (AMD EPYC).", "a core hole of a slab in VASP, in PBEsol and then RPBE and then r²SCAN, 5 runs (77 atoms): 1,497 to 2,735 s each on 16 vCPUs (AMD EPYC, Intel Xeon)."]}